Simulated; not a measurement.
{"formula": "CoPt5", "space_group": "P4/mmm", "property": "Bader charges", "method": {"name": "r²SCAN, with Bader's analysis of the density", "program": "our DFT code", "known_error": "In our tests on over 100 crystals, our DFT code's and VASP's mean charges of an element differed by 0.01 e in the median, and by about 0.3 e at most, in perchlorates, where our DFT code's match a calculation with all the electrons."}, "notes": ["Sites are numbered by element in the order of the structure's list, and are given only where an element's atoms differ by 0.05 e or more.", "A Bader charge is not an oxidation state: in a salt it's usually smaller, and in an alloy it also counts how the atoms share the space.", "Our own script averages the atoms' charges, and gives any maximum of the density on a bond between two like atoms of a non-metal or metalloid to those atoms.", "Electrons between the atoms, as in an electride, count as an atom's unless the density has a maximum there.", "The values leave out spin–orbit coupling.", "The remaining notes are on the crystal's structure and ground state.", "r²SCAN puts the magnetic metals Cr, Fe and Co too low in energy beside many of their compounds, so one that has been made can seem unstable, most of all where that element is among its competing phases.", "r²SCAN can give a metal moments that are too large, or that the real one lacks, and can choose the wrong order."], "structure": {"cell": {"a": 2.737, "c": 11.753}, "sites": [["Co", "1a", 0, 0, 0], ["Pt", "1d", 0.5, 0.5, 0.5], ["Pt", "2g", 0, 0, 0.3277], ["Pt", "2h", 0.5, 0.5, 0.1516]], "relaxed_in": "r²SCAN", "starting_structure": "a calculated one from the Alexandria database"}, "values": {"mean_charges_e": {"Co": 0.64, "Pt": -0.13}, "charges_of_unlike_sites_e": {"Pt1": 0.01, "Pt2": -0.03, "Pt3": -0.3}, "mean_basin_volumes_Å3": {"Co": 9.8, "Pt": 15.7}}, "ground_state": {"method": "r²SCAN", "program": "our DFT code", "energy_above_hull_meV_per_atom": 34, "magnetic_order": "ferromagnetic"}, "run_times": {"this_property": ["Our DFT code, r²SCAN single point with Bader charges (6 atoms, 1,296 k-points, spin-polarised): 94 s on 4 vCPUs (AMD EPYC)."]}}